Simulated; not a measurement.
{"formula": "(NH4)2MoCl6", "space_group": "C2/m", "property": "magnetic ground state among collinear orders", "method": {"name": "r²SCAN+U+rVV10 (U = 2.7 eV on Mo)", "program": "dft", "known_error": "On oxides and halides with a U in our tests, it told rightly whether a magnet has a net moment or is an antiferromagnet in 158 of 184, missed measured ordered moments by 0.3 μB on average, and gave an order to 10 of 11 that really have none. Its competing phases and elements may have used any of our builds. Put on one zero, their energies agreed within 0.13 meV per atom in nine of ten, but about one magnetic run in fifty ended in another state."}, "notes": ["The moments are spins alone, and a site's is that within a sphere whose radius is about 0.4 of its atom's shortest bond. That holds only a third to three quarters of a 4d or 5d ion's spin.", "With a U, an order of the d orbitals can distort a crystal far more than it really does."], "caution": "Some of these results are doubtful; see the notes after them.", "structure": {"cell": {"a": 12.286, "b": 6.831, "c": 6.82, "beta": 123.71}, "sites": [["N", "4i", 0.2473, 0, 0.7463], ["H", "4i", 0.2649, 0, 0.6151], ["H", "4i", 0.3337, 0, 0.9089], ["H", "8j", 0.1949, 0.1228, 0.7305], ["Mo", "2a", 0, 0, 0], ["Cl", "4i", 0.2384, 0, 0.2501], ["Cl", "8j", 0.0055, 0.2463, 0.7597]], "relaxed_in": "r²SCAN+U+rVV10 (U = 2.7 eV on Mo)", "starting_structure": "a calculated one, made by putting other elements into a structure from the Materials Project or the Crystallography Open Database and relaxing it with the learned potential PET-OMat"}, "values": {"magnetic_order": "antiferromagnetic", "kind_of_order_is_decided_in_this_method": true, "net_moment_μB_per_formula_unit": 0.0, "site_moments_μB": {"Mo": [1.43, -1.43]}, "list_of_orders": [{"order": "the ground state's order (spins opposed in none of the Mo–Mo pairs at 6.83 Å and all at 7.03 Å)", "energy_meV_per_magnetic_atom": -4.8}, {"order": "spins opposed in all of the Mo–Mo pairs at 6.83 Å and half at 7.03 Å", "energy_meV_per_magnetic_atom": -3.0}, {"order": "spins opposed in half of the Mo–Mo pairs at 6.83 Å and half at 7.03 Å", "energy_meV_per_magnetic_atom": -2.9}, {"order": "parallel spins", "energy_meV_per_magnetic_atom": 0}]}, "ground_state": {"method": "r²SCAN+U+rVV10", "program": "dft", "energy_above_hull_meV_per_atom": 0}, "notes_on_the_results": {"notes": ["By their coarse meshes of k-points, the list's energies can be several meV off.", "The crystal's relaxation began in space group Fm-3m with 17 atoms in the primitive cell, and didn't keep that symmetry.", "Spins are parallel out to 6.83 Å, and opposed in all of the Mo–Mo pairs at 7.03 Å and in none at 9.65 Å. The spins form alternating (100) layers, 5.1 Å apart. With its spins parallel, the net moment is 2.00 μB per formula unit, which counts the spin outside the spheres too.", "This is the lowest state found from seven collinear starts. The list's distances and energies, per Mo, are from rougher runs with fewer k-points, on the structure relaxed from parallel spins. With the two compared states relaxed and with the full k-points, this state lies 4.8 meV per Mo below parallel spins. The list leaves out the state without moments, which lies at +1344.", "The electrons with a U may settle in several states, and this is the lowest that a search found in this cell. The orbitals with a U have less symmetry than the starting structure, and the atoms were free to follow. A run that starts from free atoms' orbitals, with high parallel spins, ends instead in a metal. That lies 17 meV per atom above the lowest state that a search of the orbitals finds, with both on a starting guess that a learned potential had relaxed and DFT hadn't.", "The gap in r²SCAN+U+rVV10 may be too narrow, but a U on Mo or W can also open a gap in a crystal that is really a metal."]}}